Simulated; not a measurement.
{"formula": "Ti5TaC6", "space_group": "C2/m", "property": "optical response and colour of a metal", "method": {"name": "r²SCAN", "program": "dft", "known_error": "In our tests on 21 metals, its reflectance near 633 nm missed the measured one by 4 percentage points in the median, but by 19 to 28 in copper, TiN and AuAl₂, and in an earlier test by 38 in VN."}, "notes": ["The spectrum is that of independent particles, without local fields or spin–orbit coupling. The free electrons' damping isn't calculated, but taken as 0.1 eV. The transitions between bands are smeared by 0.1 eV, and their lifetimes, which would smooth peaks and dips, are left out.", "A reflectance is a flat surface's at normal incidence, and the colour is that of its mirror reflection in daylight. They and ε are means over polarisations. The film is free-standing and has that mean ε, and the sunlight is AM1.5G. The sphere is far smaller than the wavelength, and a value for a range is a mean over photon energy.", "The lowest plasmon is taken as the first energy at which ε₁ rises through zero with an ε₂ under 2, or under 5 if that zero is sharp. The strongest peak of energy loss can lie far higher. Over 8 eV ε₁ often grazes zero, so the plasmon can be many eV wide, and another zero could have counted. Its energy hasn't been tested against measurement."], "values": {"unscreened_plasma_energy_of_free_electrons_eV": 4.76, "least_unscreened_plasma_energy_over_polarisations_eV": 4.7, "polarisation_of_plasmon_and_onset": "none, as they are those of the mean ε", "lowest_plasmon_eV": 11.57, "interband_onset_eV": null, "reflectance_percent": {"450 nm": 46, "550 nm": 45, "633 nm": 46, "650 nm": 46}, "permittivity_at_633_nm": {"ε1": 10, "ε2": 17}, "interband_ε2": {"0.5 eV": 12, "0.75 eV": 8.1, "1 eV": 8.0, "1.25 eV": 8.7, "1.5 eV": 12, "2 eV": 17, "3 eV": 21, "5 eV": 11}, "colour_CIELAB": {"L*": 73, "a*": 1, "b*": -1, "C*": 1}, "sunlight_absorbed_by_an_opaque_piece_percent": 52, "daylight_through_a_10_nm_film_percent": 26, "width_of_hyperbolic_range_eV": 0.0, "absorption_of_a_small_sphere_in_water_um2_per_um3": {"400 to 700 nm": 9.7, "700 to 1350 nm": 6.8}, "mean_interband_ε2_from_800_to_2500_nm": 9.1}, "structure": {"cell": {"a": 5.331, "b": 9.233, "c": 5.331, "beta": 109.47}, "sites": [["Ti", "2a", 0, 0, 0], ["Ti", "4g", 0, 0.3323, 0], ["Ti", "4h", 0, 0.1664, 0.5], ["Ta", "2d", 0, 0.5, 0.5], ["C", "4i", 0.2488, 0, 0.7506], ["C", "8j", 0.2489, 0.1673, 0.2487]], "relaxed_in": "r²SCAN", "starting_structure": "a calculated one from the Alexandria database"}, "ground_state": {"method": "r²SCAN", "program": "dft", "energy_above_hull_meV_per_atom": 0, "magnetic_order": "none"}, "notes_on_the_results": {"notes": ["The free electrons' plasma energy is 4.76 eV (4.8 at 28° from a, 4.8 at 48° from c and 4.7 along b). The mean ε₁ first rises through zero at 1.06 eV, but with an ε₂ of 10 that is too damped to count as a plasmon. The lowest zero that is sharp, or has little loss, is the plasmon at 11.57 eV.", "Up to 8 eV, the mean ε₂ of the transitions between bands has a local peak of 23 at 3.1 eV. It is already over 1 at 0.3 eV, the lowest energy that is looked at, so no onset is given. A clear window, in which it stays under 1 just above the plasmon, is looked for only where the plasmon lies under 5 eV.", "Between 0.5 and 5 eV, a small sphere of it in water absorbs with its most prominent peak at 1.02 eV, where its cross-section for each volume is 10 μm² per μm³ and ε is −1.8 + 10i for the polarisation that absorbs most. By 5 eV that cross-section has risen further, to 40. The sphere's plasmon needs ε₁ near −3.5 and a small ε₂.", "From 7.10 eV to 7.20 eV, ε₁ is negative for one polarisation and positive for another. But to count as hyperbolic it has to be larger in size than ε₂ in both, and no such range is 0.05 eV wide. Within that stretch it comes nearest at 7.16 eV, where ε is −0.91 + 7.2i nearly perpendicular to the bc plane and 0.12 + 7.7i at 7° from c."]}, "run_times": {"this_property": ["r²SCAN single point with independent-particle optics (12 atoms, 8×8×8 k-mesh, 72 empty bands): 5.7 min on 16 vCPUs (AMD EPYC)."]}}